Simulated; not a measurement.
{"formula": "Rb2NaHoF6", "space_group": "I4/m", "property": "elastic stiffness", "method": {"name": "r²SCAN, from the stresses under small strains with the atoms relaxed, at 0 K", "program": "our DFT code", "known_error": "In our tests of r²SCAN on semiconductors and insulators without moments, the bulk modulus was typically 6% from the measured one (167 crystals), and the shear modulus 4%, mostly too high (57)."}, "notes": ["The remaining notes are on the crystal's structure and ground state.", "Ho is calculated as trivalent, with its 4f electrons held in the core, so their moment and levels are left out. Its PAW file is pslibrary's, regenerated with an added f projector that was set by agreement with VASP.", "The gap in r²SCAN is usually too narrow, but the 4f levels that are left out, above all Pr's and Tb's, can really lie inside a wide gap, and make the real one narrower still."], "caution": "Some of these results are doubtful; see the notes after them.", "structure": {"cell": {"a": 6.21, "c": 8.842}, "sites": [["Rb", "4d", 0, 0.5, 0.25], ["Na", "2a", 0, 0, 0], ["Ho", "2b", 0, 0, 0.5], ["F", "4e", 0, 0, 0.2569], ["F", "8h", 0.2311, 0.2824, 0]], "relaxed_in": "r²SCAN", "starting_structure": "a calculated one from the Materials Project"}, "values": {"bulk_modulus_GPa": null, "shear_modulus_GPa": null, "young_modulus_GPa": null, "poisson_ratio": null, "elastically_stable": null, "elastic_constants_GPa": null, "density_g_per_cm3": 4.61}, "ground_state": {"method": "r²SCAN", "program": "our DFT code", "energy_above_hull_meV_per_atom": 0, "magnetic_order_without_4f_moments": "none"}, "notes_on_the_results": {"notes": ["A strain of about 1% moves atoms by up to 0.30 Å, too far for the stresses to be taken as linear in it, so there are no reliable elastic constants. The crystal is very soft along that motion, or unstable. Atoms of the site F2, counting that element's sites in the structure's order, move furthest, one of them roughly along [1−1−1], under the strain ε₃ = −1%, ε₄ = −1.5%, ε₆ = −1.5% (x along a and y in the plane of a and b).", "A linear fit to the stresses all the same gives, in GPa, C₁₁ = 67.6, C₁₂ = 29.4, C₁₃ = 30.8, C₃₃ = 55.6, C₄₄ = 16.1, C₆₆ = 20.2, C₁₆ = 0.3 (atoms relaxed under strains of about 1%, x along a and y in the plane of a and b). Hill's mean of those gives a bulk modulus of 41.3 GPa and a shear modulus of 17.0 GPa. These numbers may be far off, and don't count as results."]}, "run_times": {"this_property": ["Our DFT code, r²SCAN relaxation in a fixed cell for the elastic constants, 4 runs (10 atoms, 5×5×5 k-mesh): from 10 s (3 steps) to 23 s (8 steps) on 16 vCPUs (AMD EPYC), summing to 60 s."]}}